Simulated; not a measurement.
{"material": "P6/mmm ThNi₂(10-11) on Pmmn Cu₃Al(021)", "family": "joints between two conductors", "design": {"substrate": "Cu3Al", "film": "ThNi2", "fit": 1}, "method": "One abrupt interface between two stoichiometric slabs in vacuum, at 0 K, with the film strained to the substrate. Indices are on the axes of each space group's standard setting. Each crystal was relaxed beforehand in r²SCAN+rVV10 in VASP. The learned potential PET-MAD ranked its faces and endings, and with D3 chose the arrangement, and but for magnetic metals and some other magnets set the film's thinning and inner displacements and each slab's far face, which DFT holds as they are. r²SCAN+rVV10 in our DFT code (PAW, 480 eV, dipole correction) relaxed up to 6 Å on each side of the interface, and the same atoms of each slab alone, for up to three pairs of endings. The values are those of the pair with the highest work of separation less the cost of its two cuts, which is the potential's less what the bare slabs gain in DFT.", "check_against_measurements": {"summary": "The works were compared with published values for 30 pairs. The 6 pairs of solid elements, whose values rest on estimated surface energies, were 0.27 J/m² off (root mean square), but the 24 of a metal on a carbide, nitride or boride, mostly measured as liquid drops and then raised by 28% (the median by which the solid metals' calculated surface energies exceed their liquids' measured surface tensions), were 1.3 J/m² too high on average, and their differences hardly beat predicting none (1.15 against 1.26 J/m²). The work functions of 41 faces, nearly all of elements, were 0.31 eV off, and 0.11 eV too low on average. Works between other compounds, and the distance, are unchecked. About a fifth of the library was added after this comparison: most of its magnets, ordered alloys and semimetals, every crystal of over 24 atoms, and those with Pr, Nd or a noble gas.", "properties": {"work of separation": {"bar": "missed, with an error in a change of 1.18 J/m², against a bar of 0.45 and 1.44 for predicting no change", "least_change_taken_as_resolved": "1.45 J/m²"}, "contact potential": {"bar": "missed, with an error in a change of 0.41 eV, against a bar of 0.30 and 0.82 for predicting no change", "least_change_taken_as_resolved": "0.45 eV"}}}, "warnings": ["Nothing tests how far the two crystals would react in time, or whether this interface could be grown. Other faces, endings or oxygen contents can give very different values."], "caution": "Some of these results are doubtful; see the notes after them.", "substrate": {"formula": "Cu3Al", "space_group": "Pmmn", "lattice_lengths_A": [4.175, 5.096, 4.498], "face": "(021)", "cells_in_the_ending": 1, "outer_planes_before_relaxing": "Cu₃Al, Cu₃Al at 0.7 Å, Cu₃Al at 2.2 Å, Cu₃Al at 2.9 Å", "on_the_relaxed_bare_face": "each element's outermost atom lies at a depth of 0.0 Å for Al and 0.0 Å for Cu", "bare_work_function_eV": 4.75}, "film": {"formula": "ThNi2", "space_group": "P6/mmm", "lattice_lengths_A": [4.066, 4.066, 3.759], "face": "(10-11)", "cells_in_the_ending": 1, "outer_planes_before_relaxing": "Ni, Th at 0.4 Å, Ni at 0.9 Å, Ni at 2.6 Å", "on_the_relaxed_bare_face": "each element's outermost atom lies at a depth of 0.0 Å for Ni and 0.2 Å for Th", "note": "The lattice lengths are the unstrained crystal's, and the bare levels the strained film's.", "bare_work_function_eV": 3.46}, "fit": "2 cells of ThNi₂(10-11) on 1 of Cu₃Al(021), with [1-210] along [100], in 43.2 Å² and 78 atoms; the film is strained by +2.7% and +0.4% in the plane and −2.6% along its normal", "values": {"work_of_separation_J_per_m2": 2.97, "shortest_distance_across_A": 2.4, "contact_potential_eV": -1.29}, "standard_errors": {}, "definitions": {"work_of_separation_J_per_m2": "The energy to part the interface into two relaxed slabs, with the film still strained.", "shortest_distance_across_A": "The shortest distance between an atom of the substrate and one of the film.", "contact_potential_eV": "The film's work function less the substrate's, on the bare faces that join."}, "search": ["the learned potential PET-MAD, with D3's dispersion, relaxed 32 placings, and has a work of separation of 3.15 J/m² for this one", "Cu₃Al ends, before relaxing and in one cell of its face, in Cu₃Al, Cu₃Al at 0.7 Å, Cu₃Al at 2.2 Å, Cu₃Al at 2.9 Å", "ThNi₂ ends, before relaxing and in one cell of its face, in Ni, Th at 0.4 Å, Ni at 0.9 Å, Ni at 2.6 Å"], "other_endings": [], "bonding": "shortest distance across 2.40 Å (Ni–Cu, the film's atom first); contacts within 1.17 times their covalent radii and 0.7 Å of both atoms' shortest: Ni–Cu 18.5 per nm² at 2.40–2.90 Å, Ni–Al 6.9 per nm² at 2.41–2.80 Å, Th–Cu 11.6 per nm² at 2.84–3.20 Å", "structure": {"cell_A": [[4.175, 0.0, 0.0], [0.0, 10.339, 0.0], [0.0, 0.0, 38.4]], "symbols": "Cu Cu Al Cu Cu Al Cu Cu Cu Cu Al Cu Cu Al Cu Cu Cu Cu Al Cu Cu Al Cu Cu Cu Cu Al Cu Cu Al Cu Cu Cu Cu Al Cu Cu Al Cu Cu Cu Cu Al Cu Cu Al Cu Cu Ni Th Ni Ni Th Ni Ni Th Ni Ni Th Ni Ni Th Ni Ni Th Ni Ni Th Ni Ni Th Ni Ni Th Ni Ni Th Ni", "substrate_atoms": 48, "positions_from_the_learned_potential_A": [[4.17, 3.38, 7.33], [4.17, 5.96, 7.34], [4.17, 8.54, 7.29], [4.17, 0.77, 7.36], [2.09, 9.83, 7.91], [2.08, 2.07, 7.82], [2.09, 4.67, 7.92], [2.09, 7.24, 7.91], [0.0, 9.83, 9.48], [4.17, 2.07, 9.48], [4.17, 4.67, 9.45], [4.17, 7.25, 9.49], [2.09, 5.96, 10.15], [2.09, 8.54, 10.14], [2.09, 0.8, 10.14], [2.09, 3.35, 10.14], [0.0, 5.95, 11.64], [0.0, 8.54, 11.66], [4.18, 0.79, 11.65], [4.17, 3.37, 11.64], [2.09, 2.1, 12.34], [2.09, 4.68, 12.35], [2.09, 7.27, 12.35], [2.09, 9.84, 12.35], [0.0, 2.05, 13.84], [0.0, 4.62, 13.84], [0.0, 7.2, 13.85], [0.0, 9.79, 13.85], [2.08, 8.52, 14.57], [2.09, 0.74, 14.57], [2.09, 3.36, 14.52], [2.09, 5.93, 14.55], [4.17, 8.54, 16.09], [4.17, 0.72, 16.07], [4.17, 3.36, 15.99], [4.17, 5.93, 16.01], [2.09, 4.65, 16.75], [2.08, 7.19, 16.75], [2.07, 9.79, 16.82], [2.08, 2.08, 16.69], [0.01, 4.65, 18.2], [4.17, 7.14, 18.21], [4.14, 9.84, 18.53], [4.17, 2.13, 18.14], [2.02, 0.87, 18.86], [2.13, 3.36, 18.99], [2.1, 5.91, 19.03], [2.08, 8.41, 18.97], [2.32, 7.92, 31.11], [0.23, 5.87, 30.89], [0.23, 8.85, 30.64], [2.32, 5.32, 28.98], [2.31, 8.29, 28.46], [0.23, 6.05, 28.11], [0.23, 7.66, 26.41], [2.31, 5.47, 26.01], [2.31, 8.44, 25.61], [2.38, 10.19, 24.03], [0.16, 7.81, 23.53], [2.27, 5.75, 23.11], [2.12, 7.12, 21.24], [0.07, 4.81, 21.17], [0.03, 7.94, 20.45], [0.23, 2.75, 31.11], [2.32, 0.7, 30.89], [2.32, 3.68, 30.64], [0.23, 0.15, 28.98], [0.22, 3.12, 28.46], [2.32, 0.88, 28.11], [2.31, 2.49, 26.41], [0.23, 0.3, 26.01], [0.23, 3.27, 25.61], [0.19, 4.97, 23.95], [2.35, 2.71, 23.66], [0.24, 0.95, 22.83], [3.91, 1.55, 20.42], [2.19, 9.95, 21.39], [1.76, 2.44, 21.16]], "relaxed_positions_A": [[4.17, 3.38, 7.33], [4.17, 5.96, 7.34], [4.17, 8.54, 7.29], [4.17, 0.77, 7.36], [2.09, 9.83, 7.91], [2.08, 2.07, 7.82], [2.09, 4.67, 7.92], [2.09, 7.24, 7.91], [0.0, 9.83, 9.48], [4.17, 2.07, 9.48], [4.17, 4.67, 9.45], [4.17, 7.25, 9.49], [2.09, 5.96, 10.15], [2.09, 8.54, 10.14], [2.09, 0.8, 10.14], [2.09, 3.35, 10.14], [0.0, 5.95, 11.64], [0.0, 8.54, 11.66], [4.18, 0.79, 11.65], [4.17, 3.37, 11.64], [2.09, 2.1, 12.34], [2.09, 4.68, 12.35], [2.09, 7.27, 12.35], [2.09, 9.84, 12.35], [0.0, 2.05, 13.84], [0.0, 4.62, 13.84], [0.0, 7.2, 13.85], [0.0, 9.79, 13.85], [2.08, 8.53, 14.57], [2.09, 0.75, 14.59], [2.09, 3.36, 14.53], [2.09, 5.93, 14.56], [4.17, 8.54, 16.1], [4.17, 0.71, 16.1], [4.17, 3.33, 16.01], [4.18, 5.92, 16.04], [2.1, 4.63, 16.75], [2.09, 7.2, 16.76], [2.08, 9.79, 16.83], [2.08, 2.08, 16.72], [0.02, 4.63, 18.2], [4.18, 7.14, 18.24], [4.14, 9.81, 18.54], [4.17, 2.1, 18.19], [2.02, 0.85, 18.85], [2.14, 3.34, 19.04], [2.11, 5.89, 19.0], [2.07, 8.39, 18.99], [2.36, 7.88, 31.16], [0.27, 5.83, 30.94], [0.28, 8.8, 30.69], [2.36, 5.28, 29.03], [2.36, 8.25, 28.51], [0.28, 6.01, 28.16], [0.27, 7.62, 26.46], [2.36, 5.43, 26.06], [2.36, 8.4, 25.66], [2.45, 10.16, 24.07], [0.2, 7.79, 23.57], [2.3, 5.76, 23.14], [2.11, 7.11, 21.23], [0.07, 4.87, 21.16], [0.01, 8.03, 20.49], [0.28, 2.71, 31.16], [2.36, 0.66, 30.94], [2.37, 3.63, 30.69], [0.28, 0.11, 29.03], [0.27, 3.08, 28.51], [2.37, 0.84, 28.16], [2.36, 2.45, 26.46], [0.27, 0.26, 26.06], [0.27, 3.23, 25.66], [0.22, 4.95, 24.03], [2.45, 2.66, 23.64], [0.29, 0.91, 22.84], [3.77, 1.59, 20.5], [2.2, 9.96, 21.41], [1.59, 2.48, 21.21]], "largest_force_eV_per_A": 0.026}, "notes_on_the_results": {"warnings": ["The joined cell has rearranged, moving an atom of Ni in ThNi₂ by 1.3 Å, and another search could end elsewhere."]}, "run_times": ["structure search with the learned potential PET-MAD and D3 (78 atoms): 167 s on 16 vCPUs (AMD EPYC).", "r²SCAN+rVV10 relaxation of a slab in our DFT code, 3 runs (30 to 78 atoms): 60 to 186 s each on 16 vCPUs (Intel Xeon).", "r²SCAN+rVV10 single point of a slab in our DFT code, 3 runs (30 to 78 atoms): 51 to 265 s each on 16 vCPUs (Intel Xeon)."]}